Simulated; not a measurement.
{"formula": "K6WAs4", "space_group": "P6_3mc", "property": "orbital make-up of the electronic states", "method": {"name": "r²SCAN+rVV10, with Löwdin's projections of the states", "program": "our DFT code", "known_error": "In our tests on 61 crystals, our DFT code and VASP agreed within 0.05 eV on a centre and 1 point on a share nine times in ten, but another choice of orbitals often changes a share by 10 to 60% of itself, and typically moves a centre by 0.1 eV, or by 0.3 for an early metal's d and 0.7 for a metal's p."}, "notes": ["Our DFT code projects the states on free atoms' orbitals, made orthogonal by Löwdin's method, and our own script averages over energy, so counts and shares are approximate.", "A shell's centre is the mean energy of the middle 80% of its filled states, over all its element's atoms, and its marks are the means around their 10% and 90% points. Its count includes its share of the bonds, so a formally empty shell has one too.", "Energies are from the valence-band top, and states are counted down to −17 eV. A shell may have gaps between its marks, so its centre is a mean and needn't be a level. Weight in a distant band can pull a mark far out, and the centre too.", "The shares of the highest filled and the lowest empty state are means over any states that are degenerate with them. Those within 0.3 eV can differ, since a flatter band nearby can outweigh that state.", "These states are calculated without spin–orbit coupling, which would split W 5d."], "caution": "Some of these results are doubtful; see the notes after them.", "structure": {"cell": {"a": 10.213, "c": 8.063}, "sites": [["K", "6c", 0.1456, 0.8544, 0], ["K", "6c", 0.4689, 0.5311, 0.3157], ["W", "2b", "1/3", "2/3", 0.7066], ["As", "2b", "1/3", "2/3", 0.0034], ["As", "6c", 0.2039, 0.7961, 0.6118]], "relaxed_in": "r²SCAN+rVV10", "starting_structure": "a calculated one from the Alexandria database"}, "values": {"filled_shells": {"K 3p": {"electrons_per_atom": 6.0, "centre_eV": -14.39, "lower_mark_eV": -14.7, "upper_mark_eV": -14.1}, "W 5d": {"electrons_per_atom": 4.8, "centre_eV": -2.16, "lower_mark_eV": null, "upper_mark_eV": -1.9}, "As 4s": {"electrons_per_atom": 1.7, "centre_eV": -9.5, "lower_mark_eV": -10.1, "upper_mark_eV": -8.6}, "As 4p": {"electrons_per_atom": 4.3, "centre_eV": -1.31, "lower_mark_eV": -2.6, "upper_mark_eV": -0.1}}, "shares_within_0.3_eV_of_the_valence_band_top_percent": {"As 4p": 92, "the rest": 7}, "shares_within_0.3_eV_of_the_conduction_band_bottom_percent": {"W 5d": 26, "As 4p": 9, "As 4s": 9, "the rest": 56}, "shares_of_the_highest_filled_state_percent": {"As 4p": 96, "the rest": 4}, "shares_of_the_lowest_empty_state_percent": {"W 5d": 24, "As 4s": 12, "As 4p": 3, "the rest": 61}}, "ground_state": {"method": "r²SCAN+rVV10", "program": "our DFT code", "energy_above_hull_meV_per_atom": 0, "magnetic_order": "none"}, "notes_on_the_results": {"notes": ["Part of W 5d lies far down, among the s bands, which pull its lower mark down to −5.3 eV, so that isn't given as a value.", "The highest energy at which K 3p holds most of the states is −13.98 eV, and the next band begins 3.75 eV above that.", "The rest of the states lies in shells that aren't named, such as most elements' outer s, or in no orbital, as between the atoms. At the conduction-band bottom it is so large that the named shells are a poor description. Most metals' empty p shells aren't projected on, so their neighbours' counts and shares take in part of that weight.", "The remaining notes are on the crystal's structure and ground state.", "At its size, the gap in r²SCAN+rVV10 is typically 20 to 40% too narrow, by our tests, and can be under half the real one."]}, "run_times": {"this_property": ["Our DFT code, r²SCAN+rVV10 single point with density of states (22 atoms, 3×3×3 k-mesh, 7×7×7 k-mesh for the density of states): 1.9 min on 16 vCPUs (Intel Xeon)."]}}